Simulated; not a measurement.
{"material": "amorphous Al₀.₈Si₀.₂O₀.₃₆N₀.₈₃ on InAlAs₂", "family": "amorphous insulators on silicon, germanium and other cubic channels", "design": {"channel": "InAlAs2", "host": "Al", "guest": "Si", "share": 0.2, "nitrogen": 0.7}, "what": "one cell of amorphous Al₀.₈Si₀.₂O₀.₃₆N₀.₈₃", "formula": "Al48N50O21Si12", "method": "Quenched from the melt with the learned potential PET-MAD, which also gave the vibrations, and relaxed with its cell in r²SCAN (our DFT code). The gap with vibrations is from one snapshot, so its difference from the gap at rest is noisy. A gap is at Γ. It passes over one filled level for every 20 anions, and up to as many empty ones that are spread over fewer than ten atoms. Our DFT code is version 0.2.0, and VASP is version 6.6.1, in our patched build r10. PET-MAD gives forces in two ways, as the gradient of its energy and by a quicker direct prediction, which needn't agree with it. This cell was quenched with the gradient, and the glasses in the method's own check against measurements with the direct forces. The optical permittivity is from r²SCAN in VASP.", "check_against_measurements": {"summary": "This method failed its check, against internal photoemission from one group on 12 channels and photoemission from seven groups on silicon. Between channels, a change in the insulator's conduction edge over the channel's valence edge was 0.68 eV off (root mean square), where 0.5 was allowed and predicting no change gives 0.70. A change of insulator was 0.69 eV off for electrons, against 0.64, and 0.87 for holes, against 0.92. Without silica, both were about twice as far off as predicting no change. Against internal photoemission, the conduction edges of insulators other than silica lay 0.5 eV too low on silicon, on average, and 0.5 eV too high on germanium. Barriers for holes were 0.7 eV too high on average, and Al₂O₃'s and HfO₂'s on silicon 0.9 to 2.3 eV too high. Nine of the alloy channels weren't compared, SiGe among them. The channel's gap, which the barrier for electrons subtracts, is unchecked, as are the density, the permittivity and the bonds.", "properties": {}}, "caveats": ["By our own rule, a cell is partly crystallised if its cations' strongest Bragg peak is over half a perfect crystal's. Glassy ones have 0.15 to 0.4 of it, and some lie between.", "The hybrid's gaps of these glasses can miss those of real films by about 2 eV either way. Silica's is 9.9 eV against a measured 8.9 (Afanas'ev and Stesmans, 2000)."], "quench_ps": 13.8, "partly_crystallised": false, "density_g_cm3": 2.961, "optical_permittivity_zz": 3.749, "gap_ev": {"r2scan": 3.106, "hse06": 3.926, "dielectric_dependent_pbe0": 4.803, "dielectric_dependent_pbe0_with_vibrations": 4.585}, "cations": {"Al": {"anions_around": 4.125, "median_bond_angstrom": 1.87}, "Si": {"anions_around": 4.0, "median_bond_angstrom": 1.729}}, "largest_force_left_ev_angstrom": 0.03, "structure_from_learned_potential": {"lattice_angstrom": [[11.428, 0.0, 0.0], [0.0, 11.428, 0.0], [0.0, 0.0, 11.428]], "sites_fractional": [["O", 0.9499, 0.9593, 0.8018], ["N", 0.5203, 0.6082, 0.5888], ["N", 0.117, 0.1868, 0.1864], ["Al", 0.9124, 0.6246, 0.5057], ["Al", 0.9519, 0.0443, 0.6585], ["Si", 0.044, 0.0625, 0.2313], ["N", 0.8524, 0.3803, 0.1829], ["N", 0.0752, 0.3472, 0.5627], ["Al", 0.4865, 0.7621, 0.5918], ["N", 0.5443, 0.7261, 0.9076], ["Al", 0.3831, 0.8113, 0.0096], ["Si", 0.3265, 0.507, 0.8913], ["N", 0.5914, 0.0943, 0.6357], ["Al", 0.9103, 0.4939, 0.2819], ["Si", 0.6925, 0.6989, 0.8666], ["O", 0.2816, 0.2456, 0.6926], ["Al", 0.1087, 0.099, 0.4776], ["Al", 0.7457, 0.8159, 0.611], ["O", 0.9473, 0.102, 0.5096], ["Al", 0.9739, 0.3451, 0.685], ["Al", 0.1192, 0.6616, 0.3174], ["Al", 0.1512, 0.1271, 0.0393], ["N", 0.0067, 0.3658, 0.845], ["Al", 0.1314, 0.4239, 0.931], ["N", 0.6831, 0.0887, 0.3622], ["O", 0.5749, 0.9284, 0.2173], ["Al", 0.9724, 0.8185, 0.7279], ["O", 0.8397, 0.4244, 0.6602], ["N", 0.5812, 0.9887, 0.8911], ["N", 0.6601, 0.7108, 0.348], ["N", 0.6894, 0.8031, 0.7599], ["N", 0.0507, 0.7724, 0.222], ["N", 0.0684, 0.4927, 0.3333], ["O", 0.9102, 0.741, 0.405], ["N", 0.6745, 0.1059, 0.1073], ["Si", 0.5222, 0.6216, 0.0195], ["N", 0.0523, 0.7976, 0.9622], ["Al", 0.6445, 0.8887, 0.3564], ["Si", 0.983, 0.2185, 0.8712], ["Al", 0.4397, 0.4226, 0.153], ["Si", 0.3799, 0.1334, 0.4225], ["O", 0.2953, 0.0105, 0.815], ["Al", 0.966, 0.2588, 0.1612], ["Al", 0.6272, 0.1744, 0.4999], ["N", 0.2424, 0.5953, 0.243], ["O", 0.9316, 0.1893, 0.7349], ["N", 0.4588, 0.709, 0.1217], ["N", 0.5683, 0.3249, 0.2055], ["N", 0.4394, 0.4995, 0.9957], ["Al", 0.9143, 0.403, 0.0155], ["N", 0.2689, 0.4679, 0.4946], ["Al", 0.0312, 0.9635, 0.9297], ["Si", 0.1039, 0.475, 0.4872], ["N", 0.7747, 0.7394, 0.9881], ["Al", 0.3008, 0.8617, 0.7396], ["Al", 0.2831, 0.2092, 0.205], ["O", 0.5474, 0.3665, 0.7544], ["O", 0.8728, 0.4909, 0.4328], ["Al", 0.1601, 0.4566, 0.193], ["N", 0.7993, 0.8894, 0.2802], ["N", 0.4649, 0.8814, 0.7054], ["Al", 0.2029, 0.1166, 0.7501], ["O", 0.8814, 0.5534, 0.9992], ["N", 0.1453, 0.7812, 0.4373], ["Al", 0.5681, 0.1666, 0.2528], ["N", 0.0704, 0.9838, 0.0927], ["N", 0.915, 0.6788, 0.7801], ["O", 0.1153, 0.0599, 0.6351], ["Al", 0.54, 0.5238, 0.7244], ["Al", 0.7466, 0.1984, 0.9963], ["O", 0.722, 0.3623, 0.9953], ["N", 0.6832, 0.5478, 0.8126], ["Al", 0.1554, 0.7205, 0.583], ["Al", 0.1665, 0.7197, 0.867], ["N", 0.6439, 0.566, 0.106], ["Si", 0.5655, 0.8613, 0.8176], ["N", 0.9073, 0.2173, 0.0009], ["Al", 0.2958, 0.852, 0.4452], ["Al", 0.3908, 0.3163, 0.787], ["O", 0.7717, 0.2459, 0.5016], ["Al", 0.3215, 0.4897, 0.3375], ["Al", 0.5842, 0.9805, 0.0563], ["Al", 0.3562, 0.5717, 0.5976], ["N", 0.0887, 0.9984, 0.3532], ["O", 0.4523, 0.1854, 0.8538], ["N", 0.4217, 0.9592, 0.0542], ["N", 0.8482, 0.6308, 0.2152], ["Si", 0.5121, 0.9779, 0.5892], ["N", 0.1004, 0.1232, 0.8858], ["N", 0.1373, 0.8008, 0.7233], ["N", 0.0668, 0.3982, 0.0769], ["Al", 0.7795, 0.3982, 0.5134], ["Al", 0.5572, 0.6437, 0.2425], ["N", 0.3895, 0.0003, 0.503], ["Al", 0.6689, 0.3766, 0.8491], ["Al", 0.6464, 0.6039, 0.4826], ["O", 0.2797, 0.3646, 0.8971], ["N", 0.4931, 0.2385, 0.4358], ["Si", 0.8048, 0.7441, 0.3005], ["Al", 0.8403, 0.1415, 0.4068], ["N", 0.2418, 0.1893, 0.4439], ["Al", 0.5434, 0.3822, 0.3658], ["N", 0.4721, 0.5171, 0.2958], ["N", 0.2993, 0.3684, 0.2174], ["N", 0.3777, 0.5084, 0.75], ["O", 0.8876, 0.8925, 0.6118], ["O", 0.3116, 0.7832, 0.8749], ["N", 0.3677, 0.8336, 0.3095], ["N", 0.0568, 0.5935, 0.5636], ["N", 0.6044, 0.8695, 0.5214], ["Al", 0.5868, 0.121, 0.7933], ["Al", 0.3236, 0.7231, 0.2084], ["Al", 0.3859, 0.0698, 0.9392], ["N", 0.3231, 0.7397, 0.5818], ["Al", 0.4178, 0.9541, 0.2209], ["N", 0.7731, 0.6558, 0.5773], ["N", 0.6462, 0.4482, 0.4595], ["Si", 0.7817, 0.6262, 0.0848], ["O", 0.2454, 0.7993, 0.0917], ["O", 0.6978, 0.2161, 0.8476], ["N", 0.1938, 0.5708, 0.9124], ["N", 0.9052, 0.1273, 0.2514], ["O", 0.2993, 0.1569, 0.044], ["Al", 0.8143, 0.5755, 0.7129], ["Al", 0.6944, 0.4029, 0.1455], ["N", 0.402, 0.1098, 0.2683], ["Si", 0.1037, 0.8305, 0.1034], ["Al", 0.7688, 0.036, 0.2241], ["Al", 0.0238, 0.8532, 0.3593], ["Al", 0.2324, 0.3063, 0.5519], ["Al", 0.9245, 0.6968, 0.934]]}, "structure_after_r2scan": {"lattice_angstrom": [[11.554, -0.241, -0.09], [-0.241, 11.409, 0.18], [-0.09, 0.18, 11.359]], "sites_fractional": [["O", 0.9556, 0.9543, 0.7985], ["N", 0.5209, 0.6071, 0.5882], ["N", 0.1123, 0.1859, 0.1881], ["Al", 0.9138, 0.6262, 0.5037], ["Al", 0.9501, 0.0467, 0.6568], ["Si", 0.0349, 0.0603, 0.2328], ["N", 0.8511, 0.3807, 0.1834], ["N", 0.0743, 0.3421, 0.56], ["Al", 0.4895, 0.7597, 0.5989], ["N", 0.5506, 0.7184, 0.9], ["Al", 0.3796, 0.8181, 0.0129], ["Si", 0.3261, 0.5047, 0.891], ["N", 0.5919, 0.0947, 0.6364], ["Al", 0.9094, 0.4975, 0.2798], ["Si", 0.6951, 0.6961, 0.8607], ["O", 0.2798, 0.2464, 0.6948], ["Al", 0.1057, 0.0961, 0.477], ["Al", 0.7485, 0.8159, 0.6058], ["O", 0.9478, 0.1063, 0.5063], ["Al", 0.9732, 0.3458, 0.6813], ["Al", 0.1274, 0.6576, 0.3162], ["Al", 0.1434, 0.1292, 0.0428], ["N", 0.0074, 0.3668, 0.8406], ["Al", 0.1296, 0.4227, 0.9306], ["N", 0.6835, 0.1009, 0.362], ["O", 0.5704, 0.9365, 0.2181], ["Al", 0.9805, 0.8201, 0.7216], ["O", 0.8424, 0.4269, 0.6605], ["N", 0.5969, 0.9837, 0.8925], ["N", 0.6587, 0.706, 0.3487], ["N", 0.689, 0.8026, 0.7523], ["N", 0.0536, 0.7658, 0.2229], ["N", 0.0672, 0.4926, 0.3318], ["O", 0.911, 0.7485, 0.4043], ["N", 0.6699, 0.1151, 0.1082], ["Si", 0.5209, 0.6233, 0.0174], ["N", 0.0589, 0.7965, 0.9619], ["Al", 0.6343, 0.8747, 0.3525], ["Si", 0.9795, 0.2197, 0.8713], ["Al", 0.4367, 0.4203, 0.1538], ["Si", 0.3784, 0.1311, 0.4247], ["O", 0.2874, 0.0126, 0.8187], ["Al", 0.9655, 0.2607, 0.1617], ["Al", 0.6311, 0.1775, 0.4998], ["N", 0.2459, 0.5933, 0.242], ["O", 0.9284, 0.1874, 0.7343], ["N", 0.4614, 0.7114, 0.1173], ["N", 0.5653, 0.3276, 0.2056], ["N", 0.4365, 0.4991, 0.9982], ["Al", 0.9105, 0.4055, 0.0166], ["N", 0.2673, 0.4661, 0.4936], ["Al", 0.031, 0.9623, 0.9299], ["Si", 0.1032, 0.4732, 0.4862], ["N", 0.7806, 0.7395, 0.9798], ["Al", 0.3041, 0.8682, 0.7422], ["Al", 0.2764, 0.2076, 0.2114], ["O", 0.5443, 0.3674, 0.7578], ["O", 0.8704, 0.4947, 0.4299], ["Al", 0.1597, 0.4556, 0.1932], ["N", 0.7846, 0.8908, 0.2751], ["N", 0.4672, 0.881, 0.708], ["Al", 0.1962, 0.1182, 0.7528], ["O", 0.8821, 0.5564, 0.0042], ["N", 0.156, 0.7747, 0.4356], ["Al", 0.5644, 0.1702, 0.2592], ["N", 0.0658, 0.9812, 0.0944], ["N", 0.9225, 0.6785, 0.7772], ["O", 0.1107, 0.0612, 0.6365], ["Al", 0.5401, 0.5239, 0.7268], ["Al", 0.7462, 0.2015, 0.9946], ["O", 0.7243, 0.3653, 0.9928], ["N", 0.6873, 0.5468, 0.809], ["Al", 0.1616, 0.7148, 0.585], ["Al", 0.1684, 0.7189, 0.8673], ["N", 0.6427, 0.5682, 0.104], ["Si", 0.5733, 0.8601, 0.8179], ["N", 0.9047, 0.2201, 0.0005], ["Al", 0.3059, 0.8458, 0.4472], ["Al", 0.3892, 0.3176, 0.7903], ["O", 0.7774, 0.2493, 0.5036], ["Al", 0.3232, 0.4859, 0.3373], ["Al", 0.5826, 0.9885, 0.0551], ["Al", 0.3577, 0.568, 0.5966], ["N", 0.0836, 0.9958, 0.355], ["O", 0.4517, 0.183, 0.8573], ["N", 0.422, 0.9667, 0.0518], ["N", 0.8436, 0.6357, 0.2171], ["Si", 0.5151, 0.9764, 0.588], ["N", 0.0952, 0.1261, 0.8875], ["N", 0.1439, 0.8013, 0.7196], ["N", 0.0633, 0.3989, 0.0773], ["Al", 0.779, 0.4004, 0.5149], ["Al", 0.5613, 0.6385, 0.2386], ["N", 0.3894, 0.9957, 0.5048], ["Al", 0.6713, 0.3772, 0.8447], ["Al", 0.6457, 0.6012, 0.4859], ["O", 0.2755, 0.362, 0.8994], ["N", 0.4956, 0.2342, 0.4335], ["Si", 0.8029, 0.7483, 0.3005], ["Al", 0.8397, 0.1485, 0.4057], ["N", 0.2431, 0.1862, 0.4458], ["Al", 0.5438, 0.3819, 0.3668], ["N", 0.4722, 0.5141, 0.2954], ["N", 0.2951, 0.3674, 0.2194], ["N", 0.3791, 0.5033, 0.7507], ["O", 0.8902, 0.8942, 0.6082], ["O", 0.3141, 0.7851, 0.8778], ["N", 0.3785, 0.8301, 0.3125], ["N", 0.0572, 0.5888, 0.5625], ["N", 0.603, 0.8697, 0.5198], ["Al", 0.5844, 0.1192, 0.7953], ["Al", 0.3321, 0.7214, 0.2111], ["Al", 0.371, 0.0776, 0.9455], ["N", 0.3278, 0.7322, 0.5835], ["Al", 0.4167, 0.958, 0.2212], ["N", 0.776, 0.6562, 0.575], ["N", 0.643, 0.4449, 0.4685], ["Si", 0.7819, 0.6297, 0.0836], ["O", 0.2479, 0.8045, 0.0981], ["O", 0.6958, 0.2198, 0.8451], ["N", 0.1985, 0.5692, 0.9094], ["N", 0.9022, 0.1272, 0.2514], ["O", 0.2911, 0.1573, 0.0483], ["Al", 0.8185, 0.5755, 0.7119], ["Al", 0.6937, 0.4017, 0.1425], ["N", 0.3957, 0.1093, 0.2701], ["Si", 0.1064, 0.83, 0.105], ["Al", 0.7587, 0.0413, 0.2279], ["Al", 0.0366, 0.8448, 0.3596], ["Al", 0.2296, 0.3039, 0.551], ["Al", 0.9267, 0.6977, 0.9314]]}, "run_times": ["r²SCAN and HSE06 on the channel's crystal in our DFT code (8 atoms): 322 s on 16 vCPUs (Intel Xeon).", "melt and quench of the insulator on the channel with PET-MAD, 10 runs (285 atoms): 717 to 1,866 s each on 16 vCPUs (AMD EPYC, Intel Xeon).", "r²SCAN relaxation of the stack in our DFT code, 10 runs (285 atoms): 189 to 485 s each on 16 vCPUs (AMD EPYC, Intel Xeon).", "melt, quench and vibrations of the glass with PET-MAD, on its energy's gradient, 6 runs (131 atoms): 5,900 to 5,985 s each on 4 vCPUs (AMD EPYC).", "r²SCAN relaxation of the glass in our DFT code, 6 runs (131 atoms): 82 to 400 s each on 16 vCPUs (AMD EPYC, Intel Xeon).", "levels of the glass in our DFT code, once with HSE06 and twice with dielectric-dependent PBE0, 6 runs (131 atoms): 157 to 368 s each on 16 vCPUs (AMD EPYC, Intel Xeon)."]}